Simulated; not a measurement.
{"step": "SiI3N(C(CH3)(NCH(CH3)2))(CH(CH3)2)* → SiI2N(C(CH3)(NCH(CH3)2))(CH(CH3)2)* + I*", "face": "CoSi(100)", "about": "Part of a network of reactions for the thermal atomic layer deposition of CoSi on itself. The slab was cut from the crystal at rev-vdW-DF2's lattice (a = 4.419 Å), and is 7.5 Å thick, with its lowest 50% of atoms held and Co and Si outermost. In rev-vdW-DF2 it had the lowest surface energy, by only 1 to 3%, of 29 endings of 6 low-index faces that aren't polar, each in its smallest cell, at chemical potentials midway between those of the film's equilibria with its two neighbouring solids. In rev-vdW-DF2's tests of this slab with Cl, CO and an adatom, a finer k-mesh than the energies' moved an energy of adsorption by up to 0.008 eV (0.5%), a wider cell (where the site was the same) by 0.005 eV (0.3%), and more held layers by 0.01 eV (0.7%), where the percentages are of those energies' mean size. The clean slab has no moment in rev-vdW-DF2, but r²SCAN+rVV10 has a magnetic state that is 20 meV an atom lower, which isn't used.", "method": "Plane-wave PAW DFT in our DFT code. rev-vdW-DF2 made the structures and vibrations, from starts that learned potentials proposed, and r²SCAN+rVV10, optB88-vdW and RPBE are single points on those structures. optB88-vdW is close kin to rev-vdW-DF2, so their agreement shows little, and RPBE has no dispersion, so it binds large fragments too weakly. A star marks what is adsorbed. Each fragment is alone in its cell on a clean face, where a film that grows is crowded and rough. Energies are electronic, with no zero-point energy unless they say so. The slab is Co64Si64, with its lowest 64 atoms held, in a cell of 1.56 nm² by 27.5 Å, with a dipole correction. Its k-mesh is 2×2 shifted for structures and 2×2 shifted for energies, which are extrapolated from a Gaussian smearing of 0.2 eV. Each energy had a search for lower electronic states. rev-vdW-DF2's also tested for a magnet, and the other methods have spin only where it found one. Wavenumbers are with the slab held still, so by the reduced mass the stretch of a bond to one of its atoms is too low, by up to about half where that atom is much the lighter. Reactants and products are each at their lowest found, and apart, from runs that aren't among those timed here. For a metal complex that any cycle doses, a whole silane, H2, O2, O3 and N2O, that is only among the forms in which it lands from the gas. Free molecules and solids were relaxed in rev-vdW-DF2 too, in cells and meshes of their own, and each method has one cutoff for them and the slab. Atoms count as bonded within 1.22 times the sum of their covalent radii plus 0.1 Å, and hollows of different stacking aren't told apart.", "search": "The learned potential PET-MAD began 18 scans and 40 guesses with the bonds half made, and refined the lowest, which it also tried at 24 other places. Another learned potential climbed from 32 copies of the lowest tops. DFT tried 3 of the lowest paths, and a lower one may exist. Moves between sites and conformers are taken to be faster than the step. One calculator jumped between all these structures, which is the likely cause of any warning on its trajectory's energy.", "known_errors": ["Against 15 barriers of small molecules on Ru, Rh, Ir and NiAl, derived from measurements (three are those of functionals that match molecular beams, one of them RPBE), the mean absolute error was 0.41 eV (46% of the mean size) in rev-vdW-DF2, 0.50 (55%) in r²SCAN+rVV10, 0.35 (39%) in optB88-vdW and 0.16 (18%) in RPBE. On average rev-vdW-DF2 put the 7 from the gas 0.56 eV (77%) too low, the 5 splittings on the surface 0.29 eV (31%) too low and the 3 recombinations 0.28 eV (22%) too high. In rev-vdW-DF2, 29 differences between them of over 0.2 eV (0.87 on average) were 58% off, and 86% had the right sign. So rev-vdW-DF2 missed our pass mark (0.2 eV and 25%, with differences under 50% off and 85% right in sign). RPBE met it. Trends between faces are barely tested. No measured case had a halogen, a precursor or a large ligand, or was on Mo or a silicide.", "A random 162 steps were searched again on PET-MAD alone, about three times as hard and from another seed. In rev-vdW-DF2 its top was over 0.1 eV lower (about 14% of a typical barrier) in 24, and that much higher in 11. Only 10 of the lower ones were converged saddles that lead to the products, and those were at most 0.5 eV lower.", "As a test of the program alone, VASP made r²SCAN+rVV10 single points on the same structures for 1099 steps of smaller fragments without spin. Its barriers differed from our DFT code's by a mean 0.004 eV (0.6% of their mean size), and by at most 0.03."], "outcome": "On the lowest proposed path DFT couldn't converge this step's saddle, so the barrier is only an estimate, which may be too high or too low. The top is no stationary point: DFT relaxed it with its reacting coordinates held where PET-MAD's path was highest, and with springs on any other bond within the adsorbate that was about to part. ", "in_rev-vdW-DF2": {"apart": {"SiI3N(C(CH3)(NCH(CH3)2))(CH(CH3)2)*": "Si to 1 Si; I to 1 Co (×3)", "SiI2N(C(CH3)(NCH(CH3)2))(CH(CH3)2)*": "N to 1 Co; N to 1 Si; Si to 1 Co and 1 Si; I to 1 Co", "I*": "I to 1 Co and 1 Si"}, "at_the_top": {"bonds_to_the_slab_Å": {"Si28–Si(s)": [2.6], "I29–Co(s)": [2.57], "I30–Co(s)": [2.53], "I31–Co(s)": [2.56]}, "own_bonds_Å": {"C1–C5": 1.51, "C5–N6": 1.28, "N6–C7": 1.45, "C7–C9": 1.53, "C7–C13": 1.53, "C5–N17": 1.44, "N17–C18": 1.5, "C18–C20": 1.53, "C18–C24": 1.53, "N17–Si28": 1.74, "Si28–I29": 2.65, "Si28–I31": 2.77}, "bader_charge_e": -0.45, "bader_charges_e": {"C1": 0.03, "C5": 0.99, "N6": -1.11, "C7": 0.36, "C9": 0.03, "C13": -0.0, "N17": -1.43, "C18": 0.33, "C20": 0.02, "C24": 0.02, "Si28": 1.25, "I29": -0.3, "I30": -0.36, "I31": -0.3}, "work_function_eV": {"clean": 4.79, "with_it": 4.37}, "d_band_centre_of_the_bonded_atoms_when_clean_eV": -1.05, "largest_move_of_a_slab_atom_Å": 0.14}}, "notes": ["Whatever has over nine atoms other than H is in a wider cell than the rest. Each energy is taken against its own cell's clean slab."], "run_times": ["a search for a fragment's poses with the learned potential PET-MAD (159 atoms): 2,697 s on 16 vCPUs (Intel Xeon).", "a search for a step's saddles with the learned potential PET-MAD (159 atoms): 2,073 s on 16 vCPUs (AMD EPYC).", "rev-vdW-DF2 search for a saddle and its ends in our DFT code, with the learned potential PET-MAD choosing the steps, 2 runs (159 atoms): 1,891 to 2,692 s each on 16 vCPUs (AMD EPYC, Intel Xeon).", "rev-vdW-DF2 relaxation of a slab in our DFT code (128 atoms): 64 s on 16 vCPUs (AMD EPYC).", "rev-vdW-DF2 single point on a slab in our DFT code, with a search for lower electronic states, 3 runs (128 to 159 atoms): 39 to 4,077 s each on 16 vCPUs (AMD EPYC, Intel Xeon).", "r²SCAN+rVV10 single point on a slab in our DFT code, with a search for lower electronic states, 2 runs (128 to 159 atoms): 226 to 309 s each on 16 vCPUs (AMD EPYC).", "optB88-vdW single point on a slab in our DFT code, with a search for lower electronic states, 2 runs (128 to 159 atoms): 64 to 93 s each on 16 vCPUs (AMD EPYC).", "RPBE single point on a slab in our DFT code, with a search for lower electronic states, 2 runs (128 to 159 atoms): 42 to 190 s each on 16 vCPUs (AMD EPYC, Intel Xeon).", "searches for saddles and their ends with a learned potential, and not DFT (159 atoms): 31 s on one shared H100.", "rev-vdW-DF2 force constants of an adsorbate by finite differences in our DFT code, 6 runs (159 atoms): 981 to 1,639 s each on 16 vCPUs (AMD EPYC, Intel Xeon)."]}